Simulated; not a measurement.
{"formula": "ZrW2", "space_group": "Fd-3m", "property": "phonon-limited electrical resistivity", "method": {"name": "Harmonic phonons and their coupling to the electrons by linear response in r²SCAN, without spin–orbit coupling, and then the Boltzmann equation, whose result our own script scales to the converged plasma energy", "program": "dft", "known_error": "In our tests it gave 0.35 to 1.6 times the measured resistivities of 37 compounds, and typically 0.85 times."}, "notes": ["The mesh of phonons stands for a supercell 13 Å wide. The electrons' smearing of 0.4 eV, with which the phonons were calculated, can hide a weak charge-density wave. For the sums over the Fermi surface, the phonons and their coupling were interpolated onto a much denser mesh.", "The wire is a square one along an edge of the cubic cell, whose walls scatter every electron diffusely. Wires in other directions may differ: in our two tests on cubic metals, they gave up to 7% more in NiAl, and about twice as much in ReO₃.", "Spin–orbit coupling is left out, which may matter with W.", "In our tests on 20 superconductors, λ in r²SCAN was typically 1.5 times the value inferred from experiment."], "caution": "Some of these results are doubtful; see the notes after them.", "structure": {"origin_choice": 2, "cell": {"a": 7.632}, "sites": [["Zr", "8a", 0.125, 0.125, 0.125], ["W", "16d", 0.5, 0.5, 0.5]], "relaxed_in": "r²SCAN", "starting_structure": "a measured one from the Crystallography Open Database"}, "values": {"resistivity_300K_microohm_cm": 11, "resistivity_rise_300K_percent_per_K": 0.36, "resistivity_77K_microohm_cm": 1.6, "resistivity_of_8nm_wire_along_best_of_three_axes_300K_microohm_cm": 31, "current_weighted_mean_free_path_300K_nm": 16, "drude_lifetime_300K_fs": 20, "electronic_thermal_conductivity_by_wiedemann_franz_300K_W_per_m_K": 64, "plasma_energy_eV": 4.6, "root_mean_square_fermi_speed_1e6_m_per_s": 0.62, "states_of_both_spins_at_fermi_level_per_eV_per_atom": 0.39, "electron_phonon_coupling_lambda": 0.21, "transport_electron_phonon_coupling": 0.21, "phonon_energy_below_which_half_of_the_transport_coupling_lies_meV": 18, "phonon_energy_below_which_half_of_the_resistivity_at_77K_lies_meV": 18}, "ground_state": {"method": "r²SCAN", "program": "dft", "energy_above_hull_meV_per_atom": 0, "magnetic_order": "none"}, "notes_on_the_results": {"notes": ["In μΩ cm, the resistivity is 1207 times the transport coupling, λ_tr, over the square of the plasma energy in eV, times 0.95 for how fully 300 K excites the phonons, and times 0.99 for the rest: the current favours the states that scatter least, and the bands change within kT of the Fermi level. The rise with temperature and the value at 77 K are by Ziman's formula, which at 77 K lay 10 to 80% above the full Boltzmann equation in our tests.", "The mean free path isn't scaled to the converged plasma energy, and its convergence with the mesh for the Fermi surface wasn't checked. With an eighth of the points on the mesh for the Fermi surface, the resistivity comes out within 1%, and the wire's differs by under 1%. The full mesh's density of states is within 3% of the converged one. The phonons' own mesh wasn't refined. At q = (0.5, 0.5, 0.5) in the reciprocal axes of the cell that is given, where a distortion would double the primitive cell, the phonons are merely interpolated, so an instability there could be missed.", "The remaining notes are on the crystal's structure and ground state.", "Learned potentials relaxed some other structures of this formula and put them higher, and DFT didn't calculate them, so one may still be lower."]}, "run_times": {"this_property": ["r²SCAN single point, 2 runs (6 atoms): 2 s (5×5×5 k-mesh) and 6 s (9×9×9 k-mesh) on 4 vCPUs.", "r²SCAN relaxation (6 atoms, 7×7×7 k-mesh, 3 steps): 4 s on 4 vCPUs (AMD EPYC 9R45).", "r²SCAN DFPT electron–phonon coupling with its ground state, Boltzmann resistivity and Eliashberg equations (6 atoms, 432 k-points, 16-point q-mesh, 8,192-point fine k- and q-mesh): 9.4 min on 16 vCPUs (AMD EPYC).", "Together these used 2.5 vCPU-hours."]}}